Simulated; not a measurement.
{"formula": "CaIn2As2", "space_group": "P6_3/mmc", "property": "large polarons", "method": {"name": "r²SCAN+rVV10, by Fröhlich's model and Feynman's solution of it, from the band masses, the Born charges and the vibrations at Γ, with the response to a field in r²SCAN", "program": "dft", "known_error": "In our tests on six simple semiconductors and halides, the electrons' coupling lay within 20% of the value that follows from measurements in five (listed by Devreese, arXiv:cond-mat/0004497) and was half of it in CuCl (whose measured phonon we took from memory), and holes, edges of d or f bands and compounds of Pb, Bi or Po weren't tested."}, "notes": ["Spin–orbit coupling is left out. Where an edge is made of the levels of In or As, other than s levels, it can change that carrier's mass severalfold, and the other values change with the mass.", "Masses are in electron masses, at the polar phonons' energy from each band edge, and α is the Fröhlich coupling. The model leaves out short-range forces, which can trap a carrier whatever its α."], "caution": "Some of these results are doubtful; see the notes after them.", "values": {"electron_frohlich_coupling": 0.167, "electron_polaron_binding_meV": 4.7, "electron_polaron_mass_m_e": 0.061, "hole_frohlich_coupling": 0.291, "hole_polaron_binding_meV": 8.3, "hole_polaron_mass_m_e": 0.12, "mean_longitudinal_polar_phonon_meV": 28}, "structure": {"cell": {"a": 4.154, "c": 17.7}, "sites": [["Ca", "2a", 0, 0, 0], ["In", "4f", "1/3", "2/3", 0.1714], ["As", "4f", "1/3", "2/3", 0.6024]], "relaxed_in": "r²SCAN+rVV10", "starting_structure": "a calculated one, made by putting other elements into a structure from the Materials Project or the Crystallography Open Database and relaxing it with the learned potential PET-OMat"}, "ground_state": {"method": "r²SCAN+rVV10", "program": "dft", "energy_above_hull_meV_per_atom": 0, "magnetic_order": "none"}, "notes_on_the_results": {"notes": ["ε∞ is 11.73 and ε₀ is 18.5, and 1/ε∞ − 1/ε₀, as a mean over directions, is 0.0311. The longitudinal polar modes that screen most lie at about 29 meV.", "Electrons, at Γ: the conductivity mass is 0.059, and α uses ⟨√m⟩² = 0.060. Summed over the polar modes, α is 0.17, and with a mean phonon of 28 meV the length √(ħ/2mω) is 47.5 Å. The polaron is bound by 4.7 meV, and its mass is 0.061. Another valley at M, 0.11 eV further from the gap, is left out.", "Holes, at Γ: the conductivity mass is 0.11, and α uses ⟨√m⟩² = 0.18. Summed over the polar modes, α is 0.29, and with a mean phonon of 28 meV the length √(ħ/2mω) is 27.0 Å. The polaron is bound by 8.3 meV, and its mass is 0.12. With the band's anisotropy, the coupling adds to the polaron's mass, to first order, as α = 0.50 would in a round band. By direction and band, the masses run from about 0.032 to 0.72 or more, so one mass stands for them only roughly.", "Each band within 0.12 eV of an edge is calculated out to 0.4 Å⁻¹ from it, and interpolated smoothly between the calculated directions. The conductivity mass is from the carriers' mean squared speed in those bands, by Boltzmann's weights. Their kT is set to two fifths of the phonons' energy, so that a parabolic band's current would be carried at that energy.", "For the coupling and the range of masses, a band is taken as a parabola in each direction, which understates α and the polaron's mass where it flattens further out. Where it doesn't reach the phonons' energy, the parabola is fitted where it comes nearest to that, and is rough. In the coupling, a split-off band counts by its Boltzmann factor at 300 K, or is left out if it's over 0.04 eV away and flat in some direction. A polaron's mass is the conductivity mass times the factor that Feynman's whole solution gives for the ellipsoid that best fits its band.", "With so narrow a calculated gap, ε∞ and a light band's mass can be far off, and the polarons' values with them.", "The remaining notes are on the crystal's structure and ground state.", "In r²SCAN+rVV10, a gap as narrow as this crystal's is often half the real one, or less."]}, "run_times": {"this_property": ["r²SCAN+rVV10 finite-difference Γ-point phonons with their ground state (10 atoms, 243 k-points): 71 s on 16 vCPUs (Intel Xeon).", "r²SCAN DFPT permittivity and Born charges with their ground state (10 atoms, 243 k-points, further k-points of its own for the field's response): 47 s on 16 vCPUs (Intel Xeon).", "r²SCAN+rVV10 single point with band energies, 4 runs (10 atoms, 128 k-points): from 11 s (bands at 42 k-points) to 19 s (bands at 15 k-points) on 4 vCPUs (Intel Xeon), summing to 64 s.", "Together these used 36 vCPU-minutes."]}}